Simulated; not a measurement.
{"formula": "CoRh2Ir8", "space_group": "C2/m", "property": "orbital make-up of the electronic states", "method": {"name": "r²SCAN, with Löwdin's projections of the states", "program": "our DFT code", "known_error": "In our tests on 61 crystals, our DFT code and VASP agreed within 0.05 eV on a centre and 1 point on a share nine times in ten, but another choice of orbitals often changes a share by 10 to 60% of itself, and typically moves a centre by 0.1 eV, or by 0.3 for an early metal's d and 0.7 for a metal's p."}, "notes": ["Our DFT code projects the states on free atoms' orbitals, made orthogonal by Löwdin's method, and our own script averages over energy, so counts and shares are approximate.", "A shell's centre is the mean energy of the middle 80% of its filled states, over all its element's atoms, and its marks are the means around their 10% and 90% points. Its count includes its share of the bonds, so a formally empty shell has one too.", "Energies are from the Fermi level, and states are counted down to −12 eV. A shell may have gaps between its marks, so its centre is a mean and needn't be a level. Weight in a distant band can pull a mark far out, and the centre too.", "Densities of states are of both spins, and are converged to about 5%, except beside narrow peaks and in dips. Those at the Fermi level are averaged over about 0.1 eV, so beside a steep edge they take in its tail.", "The rest of the states lies in shells that aren't named, such as most elements' outer s, or in no orbital, as between the atoms. Most metals' empty p shells aren't projected on, so their neighbours' counts and shares take in part of that weight.", "These states are calculated without spin–orbit coupling, which would split Ir 5d.", "The remaining notes are on the crystal's structure and ground state.", "r²SCAN puts the magnetic metals Cr, Fe and Co too low in energy beside many of their compounds, so one that has been made can seem unstable, most of all where that element is among its competing phases.", "r²SCAN can give a metal moments that are too large, or that the real one lacks, and can choose the wrong order."], "values": {"filled_shells": {"Co 3d": {"electrons_per_atom": 7.6, "centre_eV": -2.7, "lower_mark_eV": -5.2, "upper_mark_eV": -0.6}, "Rh 4d": {"electrons_per_atom": 8.2, "centre_eV": -3.37, "lower_mark_eV": -6.3, "upper_mark_eV": -0.8}, "Ir 5d": {"electrons_per_atom": 7.8, "centre_eV": -3.85, "lower_mark_eV": -6.7, "upper_mark_eV": -0.9}}, "states_at_the_fermi_level_per_eV_per_atom": 0.97, "mean_states_per_eV_per_atom_in_ranges_from_the_fermi_level": {"−1.5 to 0 eV": 1.04, "−0.3 to 0 eV": 0.97, "0 to 0.3 eV": 0.94, "0 to 1.5 eV": 1.06}, "shares_at_the_fermi_level_percent": {"Ir 5d": 64, "Rh 4d": 20, "Co 3d": 10, "the rest": 5}, "states_at_the_fermi_level_per_eV_per_atom_of_its_element": {"Co 3d": 1.07, "Rh 4d": 1.08, "Ir 5d": 0.86}}, "structure": {"cell": {"a": 13.746, "b": 3.814, "c": 6.027, "beta": 105.22}, "sites": [["Co", "2a", 0, 0, 0], ["Rh", "4i", 0.2721, 0, 0.3611], ["Ir", "4i", 0.0902, 0, 0.4543], ["Ir", "4i", 0.1801, 0, 0.9068], ["Ir", "4i", 0.3648, 0, 0.8204], ["Ir", "4i", 0.4559, 0, 0.2693]], "relaxed_in": "r²SCAN", "starting_structure": "a calculated one from the Alexandria database"}, "ground_state": {"method": "r²SCAN", "program": "our DFT code", "energy_above_hull_meV_per_atom": 14, "magnetic_order": "antiferromagnetic"}, "notes_on_the_results": {"notes": ["Within 1.5 eV of the Fermi level the density of states, per eV and atom and averaged over about 0.1 eV, is highest (1.37) at +0.90 eV. Within 1.5 eV of the Fermi level it is lowest (0.58) at the upper end of that range."]}, "run_times": {"this_property": ["Our DFT code, r²SCAN single point with density of states (22 atoms, 300 k-points, 1,944-point k-mesh for the density of states, spin-polarised): 2.9 min on 16 vCPUs (AMD EPYC)."]}}